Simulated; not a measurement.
{"formula": "SrIn2O4", "space_group": "Pnma", "property": "an insulator's quasiparticle gap, as photoemission measures it", "method": {"name": "a repeat of G₀W₀, starting from the crystal as relaxed in r²SCAN", "program": "VASP 6.6.1", "settings": {"start": "r²SCAN"}, "as_run": ["G₀W₀ was repeated only on a coarser k-mesh and with the smaller bases, with no estimate of the repeat's own error. The corrections for finer meshes and for the largest basis are our DFT code's in both results, and are unchecked."], "by_quantity": ["band gap, least direct gap: G₀W₀ from r²SCAN"], "the_first_calculation_in_general": "One step of many-body perturbation theory corrects a starting functional's band edges for screened exchange and correlation. Excitons, phonons and spin–orbit coupling, which usually lower absorption edges, are left out. Started from r²SCAN it averaged 0.1 eV above 24 simple solids' measured gaps, and started from HSE06 0.3, scattering by 0.2. From r²SCAN, shallow filled d levels left gaps too narrow, by 1.4 eV in CuCl and 0.5 in ZnO, probably partly because our basis is incomplete. Our DFT code calculates the quasiparticle levels. Our own scripts extrapolate them in plane waves and k-points, interpolate the corrections onto the crystal's denser bands, and for heavy atoms may estimate spin–orbit coupling from its effect in r²SCAN."}, "caution": "Some of these results are doubtful; see the notes after them.", "values": {"band_gap_by_G₀W₀_from_r²SCAN_in_eV": 3.87, "least_direct_gap_by_G₀W₀_from_r²SCAN_in_eV": 3.92, "excess_of_the_least_direct_gap_over_the_band_gap_by_G₀W₀_from_r²SCAN_in_eV": 0.05}, "structure": {"cell": {"a": 9.85, "b": 3.276, "c": 11.531}, "sites": [["Sr", "4c", 0.2442, 0.25, 0.1526], ["In", "4c", 0.0695, 0.25, 0.3887], ["In", "4c", 0.0812, 0.25, 0.8939], ["O", "4c", 0.0805, 0.25, 0.5745], ["O", "4c", 0.2933, 0.25, 0.8334], ["O", "4c", 0.3792, 0.25, 0.5211], ["O", "4c", 0.4773, 0.25, 0.2828]], "relaxed_in": "r²SCAN", "starting_structure": "a measured one from the Crystallography Open Database"}, "notes_on_the_results": {"notes": ["VASP repeated G₀W₀ from r²SCAN on the ground state's structure, with its own PAW files, on 3 k-points. A band edge lies off that mesh, so the two codes are taken to differ there as they do on it. VASP also repeated the runs that extrapolate the basis, up to a cutoff of 165 eV in the screening, on a coarse mesh. The corrections for finer meshes and higher cutoffs are our DFT code's.", "Band gap by G₀W₀: 3.87 eV with VASP's runs in place of those of our DFT code, against 3.86 from our DFT code alone. The least direct gap is 3.92 eV, against 3.91.", "G₀W₀ was repeated only on a coarser k-mesh and with the smaller bases, with no estimate of the repeat's own error. The corrections for finer meshes and for the largest basis are our DFT code's in both results, and are unchecked."]}, "run_times": {"this_calculation": ["VASP, G₀W₀@r²SCAN quasiparticle energies with their ground state, 2 runs (28 atoms, 3 k-points): 13 min (992 bands, 100 eV screening cutoff) and 13 min (1,056 bands, 105 eV screening cutoff) on 16 vCPUs (AMD EPYC).", "VASP, G₀W₀@r²SCAN quasiparticle energies with their ground state (28 atoms, 3 k-points, 1,920 bands, 165 eV screening cutoff): 16 min on 60 vCPUs (Intel Xeon).", "Together these used 22 vCPU-hours."]}}